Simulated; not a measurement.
{"formula": "Ni2Pd", "space_group": "Fd-3m", "property": "band gap", "method": {"name": "HSE06, without phonons or spin–orbit coupling", "program": "dft", "known_error": "In our tests HSE06 closed several narrow gaps, of up to 0.3 eV, and an optical one of 0.75 eV. A zero can also be false where the real crystal has a lower symmetry."}, "notes": ["The remaining notes are on the crystal's structure and ground state.", "r²SCAN can give a metal moments that are too large, or that the real one lacks, and can choose the wrong order."], "caution": "The crystal's structure or ground state is in some doubt; see the notes after the results.", "structure": {"origin_choice": 2, "cell": {"a": 6.624}, "sites": [["Ni", "16c", 0, 0, 0], ["Pd", "8b", 0.375, 0.375, 0.375]], "relaxed_in": "r²SCAN", "starting_structure": "a calculated one from the Alexandria database"}, "values": {"band_gap_eV": 0.0}, "ground_state": {"method": "r²SCAN", "program": "dft", "energy_above_hull_meV_per_atom": 81, "band_gap_eV": 0.0, "magnetic_order": "ferromagnetic"}, "notes_on_the_results": {"notes": ["Neither spin has a gap at the Fermi level in HSE06.", "The remaining notes are on the crystal's structure and ground state.", "Another structure of this formula, one from Alexandria in space group I4/mmm, lies 34 meV per atom below the crystal."]}, "run_times": {"this_property": ["HSE06 single point with band energies (6 atoms, 6×6×6 k-mesh, bands at 8 k-points, spin-polarised): 2.5 min on 16 vCPUs (AMD EPYC).", "HSE06 single point (6 atoms, 6×6×6 k-mesh, spin-polarised): 34 s on 16 vCPUs (AMD EPYC).", "Together these used 49 vCPU-minutes."]}}